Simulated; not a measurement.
{"formula": "K2Zn3SnAs4", "space_group": "Cm", "property": "plasma frequency and Fermi velocity", "method": {"name": "r²SCAN+rVV10", "program": "The DFT code and BoltzTraP2 26.3.1", "known_error": "In our tests on 28 metals, its plasma frequencies missed the measured ones by 13% in the median and were mostly too high, most of all in the magnets Fe and FeSn, at 1.7 and 2.6 times the measured."}, "caution": "Some of these results are doubtful; see the notes after them.", "structure": {"cell": {"a": 17.814, "b": 4.176, "c": 7.214, "beta": 113.69}, "sites": [["K", "2a", 0, 0, 0], ["K", "2a", 0.4902, 0, 0.4992], ["Zn", "2a", 0.1602, 0, 0.8213], ["Zn", "2a", 0.2863, 0, 0.6119], ["Zn", "2a", 0.6717, 0, 0.3608], ["Sn", "2a", 0.8028, 0, 0.1447], ["As", "2a", 0.1294, 0, 0.4664], ["As", "2a", 0.3548, 0, 1.0013], ["As", "2a", 0.642, 0, 0.9846], ["As", "2a", 0.8477, 0, 0.5367]], "relaxed_in": "r²SCAN+rVV10", "starting_structure": "a calculated one, made by putting other elements into a structure from the Materials Project or the Crystallography Open Database and relaxing it with the learned potential PET-OMat"}, "values": {"plasma_frequency_eV": null, "rms_fermi_velocity_1e5_m_per_s": null, "resistivity_times_mean_free_path_1e-16_ohm_m2": null}, "ground_state": {"method": "r²SCAN+rVV10", "program": "dft", "energy_above_hull_meV_per_atom": 3, "magnetic_order": "none"}, "notes_on_the_results": {"notes": ["BoltzTraP2 interpolated the bands from 5254 irreducible k-points. The sums over the Fermi surface are at 300 K, without spin–orbit coupling. The plasma frequency is Drude's, unscreened. All electrons are taken to have one mean free path λ, which isn't calculated. Correlations that make electrons heavier are left out. The figures below failed a check, so they are only a guide, and aren't given as values.", "The plasma frequency is 0.45 eV along b, 0.36 along c and 0.09 normal to the bc plane, with a root mean square of 0.34. The root-mean-square velocity is 2.98 × 10⁵ m/s. On their own k-mesh, these sums have 0.012 states per eV and atom at the Fermi level.", "The resistivity times λ is 816 × 10⁻¹⁶ Ω m² along b, 1300 at 2° from c and 13000 at 2° from the normal to the bc plane, with a harmonic mean of 1500. A product of over 999 isn't given as a value, since it is only rough, and the k-mesh's noise can make it far too low.", "With under 0.02 states per eV and atom at the Fermi level the sums are unsure, since the k-meshes may miss or misjudge such small pockets of carriers. The valence and conduction bands overlap by next to nothing, if at all, so the number of carriers depends strongly on the temperature.", "A plasma frequency under 0.2 eV may be mostly the k-mesh's noise.", "The remaining notes are on the crystal's structure and ground state.", "The ground state's bands, in r²SCAN+rVV10, touch or overlap only slightly, and that functional can close a real gap."]}, "run_times": {"this_property": ["r²SCAN+rVV10 single point with band energies, 10 runs (10 atoms, 200 k-points): from 11 s (bands at 112 k-points) to 3.4 min (bands at 2,627 k-points) on 16 vCPUs, summing to 7.4 min.", "BoltzTraP2, band interpolation and Boltzmann transport, 4 runs (10 atoms, 3 bands): from 3 s (112 irreducible k-points) to 13 s (1,662 irreducible k-points) on 4 vCPUs (AMD EPYC), summing to 23 s.", "BoltzTraP2, band interpolation and Boltzmann transport (10 atoms, 3 bands, 5,254 irreducible k-points): 67 s on 32 vCPUs (AMD EPYC).", "Together these used 2.6 vCPU-hours."]}}